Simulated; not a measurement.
{"material": "amorphous Si₀.₇Zr₀.₃O₂ on monolayer MoS₂", "family": "amorphous insulators on monolayer channels", "design": {"channel": "MoS2", "host": "Si", "guest": "Zr", "share": 0.3, "nitrogen": 0}, "what": "one cell of amorphous Si₀.₇Zr₀.₃O₂", "formula": "Zr11O74Si26", "method": "Quenched from the melt with the learned potential PET-MAD, which also gave the vibrations, and relaxed with its cell in r²SCAN (our DFT code). The gap with vibrations is from one snapshot, so its difference from the gap at rest is noisy. A gap is at Γ. It passes over one filled level for every 20 anions, and up to as many empty ones that are spread over fewer than ten atoms. The optical permittivity is from r²SCAN in VASP.", "check_against_measurements": {"summary": "This method failed its check, against 20 barriers for holes by photoemission on MoS₂ and WS₂ of one or more layers. A change of insulator was 1.31 eV off (root mean square), where 0.5 was allowed and predicting no change gives 1.28. The values were 1.0 eV off, and the worst, one each of TiO₂ and ZnO, 2.5 eV. Three changes of channel on silica were 0.95 eV off, against 0.57. Six conduction edges by internal photoemission were from 0.4 eV too low to 1.4 eV too high. These figures are from before hydrogen was tethered to the anions in the melt. The channel's gap, which the barrier for electrons subtracts, is unchecked, as are the density, the permittivity and the bonds.", "properties": {}}, "caveats": ["By our own rule, a cell is partly crystallised if its cations' strongest Bragg peak is over half a perfect crystal's. Glassy ones have 0.15 to 0.4 of it, and some lie between.", "The hybrid's gaps of these glasses can miss those of real films by about 2 eV either way. Silica's is 9.9 eV against a measured 8.9 (Afanas'ev and Stesmans, 2000)."], "quench_ps": 13.8, "partly_crystallised": false, "density_g_cm3": 2.912, "optical_permittivity_zz": 2.628, "gap_ev": {"r2scan": 5.01, "hse06": 6.169, "dielectric_dependent_pbe0": 8.273, "dielectric_dependent_pbe0_with_vibrations": 8.154}, "cations": {"Si": {"anions_around": 4.0, "median_bond_angstrom": 1.621}, "Zr": {"anions_around": 5.636, "median_bond_angstrom": 2.048}}, "largest_force_left_ev_angstrom": 0.028, "structure_from_learned_potential": {"lattice_angstrom": [[11.835, 0.0, 0.0], [0.0, 11.835, 0.0], [0.0, 0.0, 11.835]], "sites_fractional": [["O", 0.8034, 0.3637, 0.8829], ["Si", 0.9319, 0.7582, 0.7898], ["O", 0.8785, 0.8726, 0.1627], ["O", 0.0626, 0.5513, 0.4728], ["Si", 0.0012, 0.5629, 0.1266], ["O", 0.0543, 0.5433, 0.2501], ["Si", 0.5133, 0.9986, 0.6527], ["O", 0.0077, 0.8781, 0.4867], ["O", 0.1632, 0.0351, 0.3604], ["Si", 0.1565, 0.1104, 0.8564], ["O", 0.6857, 0.3721, 0.4168], ["O", 0.5904, 0.4102, 0.9629], ["O", 0.5687, 0.4825, 0.5762], ["Zr", 0.9006, 0.4938, 0.8931], ["O", 0.8025, 0.8894, 0.4898], ["O", 0.7613, 0.0651, 0.2101], ["O", 0.5792, 0.2023, 0.0748], ["Zr", 0.3756, 0.7099, 0.3253], ["Si", 0.1954, 0.9274, 0.2828], ["O", 0.2493, 0.1857, 0.7945], ["O", 0.6121, 0.0147, 0.7465], ["Si", 0.9146, 0.0872, 0.744], ["Si", 0.7508, 0.6247, 0.1159], ["O", 0.8827, 0.6308, 0.1503], ["Zr", 0.6503, 0.7969, 0.4804], ["O", 0.385, 0.8419, 0.8977], ["O", 0.9909, 0.46, 0.7635], ["O", 0.1212, 0.1848, 0.9681], ["Si", 0.3116, 0.9024, 0.8004], ["Si", 0.8609, 0.1571, 0.2244], ["O", 0.2137, 0.6098, 0.6306], ["O", 0.5157, 0.7409, 0.3961], ["O", 0.5821, 0.2219, 0.835], ["O", 0.1964, 0.6433, 0.8586], ["O", 0.2317, 0.417, 0.5095], ["Zr", 0.656, 0.3655, 0.8158], ["O", 0.9178, 0.0367, 0.6172], ["Zr", 0.9151, 0.8502, 0.3434], ["O", 0.0403, 0.7067, 0.7248], ["Si", 0.9095, 0.9076, 0.5764], ["O", 0.9849, 0.463, 0.039], ["Si", 0.9791, 0.5648, 0.3655], ["Si", 0.5574, 0.076, 0.0303], ["O", 0.6274, 0.5635, 0.7706], ["O", 0.4803, 0.3056, 0.477], ["O", 0.0776, 0.6572, 0.0571], ["O", 0.8209, 0.276, 0.2774], ["Zr", 0.356, 0.9258, 0.0467], ["Si", 0.5234, 0.3263, 0.0464], ["O", 0.4016, 0.3077, 0.9855], ["O", 0.1248, 0.1804, 0.192], ["O", 0.8453, 0.6563, 0.826], ["O", 0.283, 0.8443, 0.3451], ["Si", 0.0922, 0.1448, 0.3212], ["O", 0.8841, 0.3082, 0.4944], ["O", 0.8256, 0.018, 0.8217], ["O", 0.5159, 0.6556, 0.9766], ["O", 0.199, 0.8155, 0.0201], ["O", 0.6994, 0.7484, 0.0819], ["O", 0.9243, 0.6901, 0.3658], ["O", 0.2774, 0.6114, 0.4161], ["O", 0.3935, 0.9744, 0.7176], ["O", 0.2305, 0.9902, 0.8778], ["Si", 0.1742, 0.6923, 0.7315], ["O", 0.518, 0.495, 0.3624], ["O", 0.438, 0.0697, 0.9597], ["Si", 0.5504, 0.5021, 0.2311], ["Si", 0.4244, 0.6631, 0.0732], ["Si", 0.4201, 0.234, 0.5773], ["O", 0.4548, 0.5946, 0.1914], ["O", 0.2903, 0.209, 0.542], ["O", 0.238, 0.8146, 0.7258], ["O", 0.6883, 0.8369, 0.8508], ["O", 0.0416, 0.0745, 0.7936], ["O", 0.5346, 0.9752, 0.1238], ["Si", 0.5637, 0.4104, 0.4606], ["Zr", 0.6639, 0.6789, 0.8954], ["Si", 0.6992, 0.973, 0.8419], ["Zr", 0.4073, 0.2169, 0.8457], ["O", 0.7161, 0.8362, 0.3128], ["O", 0.7515, 0.5637, 0.9934], ["O", 0.4037, 0.7831, 0.1388], ["O", 0.8741, 0.4787, 0.3603], ["O", 0.0866, 0.2886, 0.6178], ["O", 0.4279, 0.2999, 0.6968], ["O", 0.7658, 0.445, 0.6633], ["O", 0.6738, 0.5559, 0.2062], ["O", 0.5561, 0.8997, 0.5698], ["O", 0.6988, 0.6624, 0.5738], ["Si", 0.1973, 0.5488, 0.5075], ["Si", 0.198, 0.6823, 0.9885], ["Si", 0.1808, 0.2892, 0.5212], ["Zr", 0.9324, 0.3456, 0.6516], ["O", 0.2592, 0.976, 0.1706], ["O", 0.078, 0.8593, 0.2482], ["O", 0.5225, 0.3859, 0.1697], ["O", 0.9244, 0.1848, 0.1041], ["O", 0.6686, 0.0217, 0.9687], ["O", 0.4906, 0.1154, 0.586], ["Si", 0.674, 0.5454, 0.6393], ["Si", 0.8182, 0.3561, 0.3885], ["O", 0.047, 0.0102, 0.0576], ["O", 0.9578, 0.1029, 0.3119], ["Si", 0.0541, 0.1449, 0.0799], ["O", 0.301, 0.6124, 0.0432], ["Zr", 0.7069, 0.9091, 0.1665], ["Zr", 0.0213, 0.853, 0.066], ["O", 0.8738, 0.2152, 0.7343], ["O", 0.88, 0.835, 0.6892], ["O", 0.9663, 0.8202, 0.9076], ["O", 0.1201, 0.2485, 0.4034]]}, "structure_after_r2scan": {"lattice_angstrom": [[11.702, -0.047, 0.205], [-0.047, 12.1, -0.052], [0.205, -0.052, 11.755]], "sites_fractional": [["O", 0.8088, 0.3743, 0.8639], ["Si", 0.936, 0.7632, 0.7869], ["O", 0.8811, 0.8621, 0.1606], ["O", 0.0618, 0.5463, 0.4738], ["Si", 0.9951, 0.5643, 0.1262], ["O", 0.0529, 0.5426, 0.2462], ["Si", 0.5144, 0.0047, 0.6534], ["O", 0.0145, 0.875, 0.4782], ["O", 0.1631, 0.0392, 0.3553], ["Si", 0.1642, 0.0949, 0.8489], ["O", 0.6817, 0.383, 0.4165], ["O", 0.5927, 0.406, 0.9792], ["O", 0.5624, 0.4894, 0.582], ["Zr", 0.9034, 0.5049, 0.8858], ["O", 0.808, 0.8846, 0.4889], ["O", 0.7679, 0.0602, 0.2079], ["O", 0.5733, 0.2011, 0.0832], ["Zr", 0.3728, 0.7179, 0.3285], ["Si", 0.1953, 0.9296, 0.2817], ["O", 0.2638, 0.1629, 0.7854], ["O", 0.6101, 0.0181, 0.7496], ["Si", 0.9234, 0.0841, 0.7379], ["Si", 0.7425, 0.6203, 0.1156], ["O", 0.8723, 0.6223, 0.157], ["Zr", 0.6491, 0.8006, 0.4811], ["O", 0.3949, 0.8394, 0.8954], ["O", 0.9922, 0.4703, 0.7524], ["O", 0.1269, 0.1737, 0.9586], ["Si", 0.3165, 0.8905, 0.7987], ["Si", 0.8624, 0.1574, 0.2252], ["O", 0.2155, 0.5977, 0.6325], ["O", 0.5127, 0.7438, 0.402], ["O", 0.5843, 0.2364, 0.8268], ["O", 0.1902, 0.6346, 0.8616], ["O", 0.2367, 0.4183, 0.4974], ["Zr", 0.6514, 0.3819, 0.8219], ["O", 0.9235, 0.0356, 0.6089], ["Zr", 0.9181, 0.8372, 0.3418], ["O", 0.0437, 0.7055, 0.7224], ["Si", 0.916, 0.9078, 0.5714], ["O", 0.9842, 0.4709, 0.0312], ["Si", 0.9794, 0.5589, 0.3673], ["Si", 0.5584, 0.0773, 0.0346], ["O", 0.6229, 0.5715, 0.7758], ["O", 0.4832, 0.3068, 0.4863], ["O", 0.0702, 0.6629, 0.0604], ["O", 0.8137, 0.2702, 0.2824], ["Zr", 0.3656, 0.9203, 0.0453], ["Si", 0.5171, 0.3223, 0.0573], ["O", 0.3989, 0.3019, 0.9913], ["O", 0.1329, 0.1798, 0.1844], ["O", 0.8444, 0.6662, 0.8251], ["O", 0.2812, 0.8509, 0.347], ["Si", 0.0966, 0.1479, 0.3157], ["O", 0.8695, 0.3022, 0.5022], ["O", 0.8292, 0.0161, 0.8143], ["O", 0.5154, 0.6503, 0.9805], ["O", 0.2037, 0.81, 0.0174], ["O", 0.6964, 0.7444, 0.0854], ["O", 0.9232, 0.6811, 0.371], ["O", 0.2724, 0.6173, 0.4149], ["O", 0.3955, 0.9584, 0.7093], ["O", 0.2304, 0.9756, 0.8746], ["Si", 0.1767, 0.6819, 0.7328], ["O", 0.5069, 0.4955, 0.3705], ["O", 0.4414, 0.0685, 0.9618], ["Si", 0.5361, 0.499, 0.2367], ["Si", 0.4205, 0.659, 0.0782], ["Si", 0.4143, 0.241, 0.5868], ["O", 0.4437, 0.5923, 0.1976], ["O", 0.2874, 0.2154, 0.5429], ["O", 0.2484, 0.7975, 0.7279], ["O", 0.685, 0.8454, 0.8569], ["O", 0.0503, 0.0621, 0.7839], ["O", 0.5382, 0.9724, 0.1226], ["Si", 0.5583, 0.416, 0.4668], ["Zr", 0.6649, 0.688, 0.8976], ["Si", 0.6999, 0.9782, 0.8413], ["Zr", 0.4112, 0.2176, 0.847], ["O", 0.7166, 0.8352, 0.3138], ["O", 0.7482, 0.5664, 0.9887], ["O", 0.4042, 0.7795, 0.1411], ["O", 0.8791, 0.4682, 0.3638], ["O", 0.0822, 0.3, 0.6112], ["O", 0.4166, 0.311, 0.7046], ["O", 0.7623, 0.457, 0.6608], ["O", 0.6609, 0.5507, 0.2035], ["O", 0.5654, 0.9196, 0.5591], ["O", 0.692, 0.6696, 0.5772], ["Si", 0.1972, 0.5455, 0.5057], ["Si", 0.1951, 0.6789, 0.9905], ["Si", 0.1811, 0.2948, 0.5147], ["Zr", 0.9249, 0.3472, 0.656], ["O", 0.2604, 0.9723, 0.1652], ["O", 0.0792, 0.86, 0.2464], ["O", 0.5049, 0.3823, 0.1811], ["O", 0.9291, 0.189, 0.1039], ["O", 0.6732, 0.0346, 0.9665], ["O", 0.4828, 0.1253, 0.6068], ["Si", 0.6687, 0.5533, 0.6411], ["Si", 0.8139, 0.352, 0.393], ["O", 0.0443, 0.0116, 0.0613], ["O", 0.9606, 0.1109, 0.3104], ["Si", 0.0583, 0.1439, 0.0761], ["O", 0.2958, 0.6114, 0.0471], ["Zr", 0.7122, 0.9063, 0.1676], ["Zr", 0.0279, 0.8562, 0.0612], ["O", 0.8897, 0.2109, 0.739], ["O", 0.8885, 0.838, 0.6863], ["O", 0.9716, 0.8239, 0.9044], ["O", 0.1257, 0.2507, 0.3966]]}, "run_times": ["r²SCAN and HSE06 on the channel in our DFT code, 2 runs (3 to 12 atoms): 8 to 30 s each on 16 vCPUs (AMD EPYC, Intel Xeon).", "melt, quench and vibrations of the glass with PET-MAD, 6 runs (111 atoms): 1,100 to 2,789 s each on 4 vCPUs (AMD EPYC, Intel Xeon).", "r²SCAN relaxation of the glass in our DFT code, 6 runs (111 atoms): 137 to 367 s each on 16 vCPUs (AMD EPYC, Intel Xeon).", "levels of the glass in our DFT code, once with HSE06 and twice with dielectric-dependent PBE0, 6 runs (111 atoms): 236 to 490 s each on 16 vCPUs (AMD EPYC, Intel Xeon).", "melt and quench of the film with PET-MAD, 16 runs (132 atoms): 725 to 1,643 s each on 4 vCPUs (AMD EPYC, Intel Xeon).", "relaxation of the sheet on the film with PET-MAD and D3, 16 runs (168 atoms): 582 to 965 s each on 4 vCPUs (AMD EPYC).", "r²SCAN+rVV10 relaxation of the stack in our DFT code, 16 runs (168 atoms): 53 to 144 s each on 16 vCPUs (AMD EPYC, Intel Xeon)."]}